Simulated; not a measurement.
{"formula": "TlScGeBr6", "space_group": "P312", "property": "band gap", "method": {"name": "HSE06, without phonons or spin–orbit coupling, but for the values that name the coupling", "program": "dft", "known_error": "In our tests on 150 semiconductors to which it gave 1 to 4 eV, HSE06 missed the measured gap by 0.3 eV on average, and was up to about 1 eV too narrow in ionic ones."}, "notes": ["HSE06's band edges were sought on its k-mesh, at points where the ground state's bands lie at or near their edges, and where its own levels pointed to a narrower gap. So a place that symmetry doesn't fix is usually taken from those bands, and is only rough.", "The change that spin–orbit coupling makes to the gap is from HSE06 made self-consistent with it.", "In our tests on five halides of Tl or Pb, HSE06's gap with the coupling was 0.4 to 1.0 eV narrower than the measured one.", "Coordinates of k are in the reciprocal axes of the conventional cell."], "structure": {"cell": {"a": 7.064, "c": 6.893}, "sites": [["Tl", "1a", 0, 0, 0], ["Sc", "1d", "1/3", "2/3", 0.5], ["Ge", "1f", "2/3", "1/3", 0.5], ["Br", "6l", 0.0139, 0.3797, 0.2742]], "relaxed_in": "r²SCAN+rVV10", "starting_structure": "a calculated one from the Alexandria database"}, "values": {"band_gap_eV": 3.48, "gap_type": "indirect", "valence_top_at": "Γ", "conduction_bottom_at": "near k = (0.19, 0.19, 0.43)", "least_direct_gap_eV": 3.62, "least_direct_gap_at": "near k = (0, 0, 0.06)", "band_gap_with_spin_orbit_eV": 3.37, "least_direct_gap_with_spin_orbit_eV": 3.55}, "ground_state": {"method": "r²SCAN+rVV10", "program": "dft", "energy_above_hull_meV_per_atom": 35, "band_gap_eV": 2.72, "band_gap_with_spin_orbit_eV": 2.65, "magnetic_order": "none"}, "run_times": {"this_property": ["HSE06 single point with band energies, 2 runs (9 atoms): 21 s (3×3×3 k-mesh, bands at 2 k-points) and 51 s (4×4×4 k-mesh, bands at 6 k-points) on 16 vCPUs (Intel Xeon).", "HSE06+SOC single point with band energies (9 atoms, 3×3×3 k-mesh, bands at 2 k-points): 3.0 min on 16 vCPUs (Intel Xeon).", "Together these used 68 vCPU-minutes."]}}